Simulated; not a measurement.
{"formula": "Mg8Rh2Zn", "space_group": "C2/m", "property": "orbital make-up of the electronic states", "method": {"name": "r²SCAN, with Löwdin's projections of the states", "program": "our DFT code", "known_error": "In our tests on 61 crystals, our DFT code and VASP agreed within 0.05 eV on a centre and 1 point on a share nine times in ten, but another choice of orbitals often changes a share by 10 to 60% of itself, and typically moves a centre by 0.1 eV, or by 0.3 for an early metal's d and 0.7 for a metal's p."}, "notes": ["Our DFT code projects the states on free atoms' orbitals, made orthogonal by Löwdin's method, and our own script averages over energy, so counts and shares are approximate.", "A shell's centre is the mean energy of the middle 80% of its filled states, over all its element's atoms, and its marks are the means around their 10% and 90% points. Its count includes its share of the bonds, so a formally empty shell has one too.", "In our tests against measurement (in arXiv:1505.05245 and arXiv:2007.11150), r²SCAN put the d states of Zn and Cd 1.6 to 3.2 eV too high.", "Energies are from the Fermi level, and states are counted down to −12 eV, or −17 for Zn 3d. A shell may have gaps between its marks, so its centre is a mean and needn't be a level. Weight in a distant band can pull a mark far out, and the centre too.", "Densities of states are of both spins, and are converged to about 5%, except beside narrow peaks and in dips. Those at the Fermi level are averaged over about 0.1 eV, so beside a steep edge they take in its tail."], "caution": "Some of these results are doubtful; see the notes after them.", "values": {"filled_shells": {"Rh 4d": {"electrons_per_atom": 9.0, "centre_eV": -2.16, "lower_mark_eV": -3.2, "upper_mark_eV": -1.2}, "Zn 3d": {"electrons_per_atom": 10.0, "centre_eV": -7.38, "lower_mark_eV": -7.4, "upper_mark_eV": -7.3}}, "states_at_the_fermi_level_per_eV_per_atom": 0.28, "mean_states_per_eV_per_atom_in_ranges_from_the_fermi_level": {"−1.5 to 0 eV": 0.46, "−0.3 to 0 eV": 0.31, "0 to 0.3 eV": 0.29, "0 to 1.5 eV": 0.31}, "shares_at_the_fermi_level_percent": {"Rh 4d": 15, "the rest": 84}, "states_at_the_fermi_level_per_eV_per_atom_of_its_element": {"Rh 4d": 0.24, "Zn 3d": 0.004}}, "structure": {"cell": {"a": 14.399, "b": 4.445, "c": 6.792, "beta": 112.82}, "sites": [["Mg", "4i", 0.1187, 0, 0.4571], ["Mg", "4i", 0.1776, 0, 0.9229], ["Mg", "4i", 0.3358, 0, 0.7683], ["Mg", "4i", 0.462, 0, 0.2673], ["Rh", "4i", 0.2915, 0, 0.3455], ["Zn", "2a", 0, 0, 0]], "relaxed_in": "r²SCAN", "starting_structure": "a calculated one from the Alexandria database"}, "ground_state": {"method": "r²SCAN", "program": "our DFT code", "energy_above_hull_meV_per_atom": 41, "magnetic_order": "none"}, "notes_on_the_results": {"notes": ["Within 1.5 eV of the Fermi level the density of states, per eV and atom and averaged over about 0.1 eV, is highest (0.82) at the lower end of that range. Within 1.5 eV of the Fermi level it is lowest (0.28) at +0.05 eV.", "The rest of the states lies in shells that aren't named, such as most elements' outer s, or in no orbital, as between the atoms. At the Fermi level it is so large that the named shells are a poor description. Most metals' empty p shells aren't projected on, so their neighbours' counts and shares take in part of that weight."]}, "run_times": {"this_property": ["Our DFT code, r²SCAN single point with density of states (11 atoms, 486 k-points, 2,816-point k-mesh for the density of states): 72 s on 16 vCPUs (AMD EPYC)."]}}